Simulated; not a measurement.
{"formula": "InAlVF6", "space_group": "P312", "property": "electronic permittivity and Born charges", "method": {"name": "HSE06 perturbation theory, with the ions held, on the structure from r²SCAN+U (U = 1 eV on V), in its magnetic order", "program": "dft", "known_error": "In our tests of HSE06 on 15 magnetic insulators, beside four in which it gave no value or didn't finish, the electronic permittivity was typically 6% from the measured one, and no crystal's mean error was much over 10%, except in two compounds of Eu, whose values were 20 and 51% too high."}, "notes": ["The indices and the reflectance, at normal incidence, hold well below the gap and above the vibrations, and the polarisability is by Clausius and Mossotti's relation. A single permittivity is a mean over directions, and the single index and the reflectance follow from the mean electronic permittivity. The principal indices are listed lowest first, and the birefringence is their spread.", "Tensors have x along a and y in the plane of a and b, and a Born tensor is that of the atom at its site's listed position, with a row for each direction of the field.", "The structure's stability wasn't tested in HSE06.", "The remaining notes are on the crystal's structure and ground state.", "In our tests on five chlorides and bromides, the gap in r²SCAN with a U was up to 1.5 eV too narrow. We have tested no fluoride, whose gap may be several eV too narrow.", "r²SCAN+U can choose the wrong magnetic order, or give one to a crystal that really has none."], "caution": "The crystal's structure or ground state is in some doubt; see the notes after the results.", "structure": {"cell": {"a": 5.258, "c": 5.931}, "sites": [["In", "1a", 0, 0, 0], ["Al", "1d", "1/3", "2/3", 0.5], ["V", "1f", "2/3", "1/3", 0.5], ["F", "6l", 0.0386, 0.3905, 0.3278]], "relaxed_in": "r²SCAN+U (U = 1 eV on V)", "starting_structure": "a calculated one from the Alexandria database"}, "values": {"electronic_permittivity": 2.37, "refractive_index": 1.54, "principal_refractive_indices": [1.538, 1.538, 1.539], "birefringence": 0.001, "reflectance_below_the_gap": 0.045, "electronic_polarisability_Å3_per_formula_unit": 10.6, "electronic_permittivity_tensor": [[2.37, 0, 0], [0, 2.37, 0], [0, 0, 2.37]], "born_charges_e": [{"site": "In", "mean": 1.7, "tensor": [[1.39, 0, 0], [0, 1.39, 0], [0, 0, 2.32]]}, {"site": "Al", "mean": 2.98, "tensor": [[3.13, 0, 0], [0, 3.13, 0], [0, 0, 2.69]]}, {"site": "V", "mean": 2.06, "tensor": [[2.26, 0, 0], [0, 2.26, 0], [0, 0, 1.67]]}, {"site": "F", "mean": -1.12, "tensor": [[-1.17, -0.07, 0.23], [-0.09, -1.09, -0.39], [0.24, -0.37, -1.11]]}]}, "ground_state": {"method": "r²SCAN+U", "program": "dft", "energy_above_hull_meV_per_atom": 60, "magnetic_order": "ferromagnetic", "kind_of_order_is_decided_in_this_method": false}, "notes_on_the_results": {"notes": ["The remaining notes are on the crystal's structure and ground state.", "The magnetic order is undecided, since the lowest states are too close to rank with confidence.", "The gap depends on the order: in r²SCAN+U and on the same k-points, another state, with opposed spins and no net moment, has a gap that is 0.06 eV wider."]}, "run_times": {"this_property": ["HSE06 single point (9 atoms, 48 k-points, spin-polarised): 21 s on 16 vCPUs (AMD EPYC).", "HSE06 DFPT permittivity and Born charges with their ground state (9 atoms, 48 k-points, further k-points of its own for the field's response, spin-polarised): 3.0 min on 16 vCPUs (AMD EPYC).", "Together these used 54 vCPU-minutes."]}}